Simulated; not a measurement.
{"formula": "C11H11NOS2", "space_group": "P-1", "property": "electric field gradients and quadrupole couplings", "method": {"name": "r²SCAN+rVV10", "program": "dft", "known_error": "In our tests on 74 crystals, 83 quadrupole couplings of various elements lay typically 10% from the measured ones, and within 25% four times in five, though small ones can be far off."}, "notes": ["The gradients are for atoms at rest. Vzz is the tensor's principal value of largest size. A coupling is the size of eQVzz/h, for the isotope's tabulated quadrupole moment Q (Stone, IAEA, INDC(NDS)-0833, 2021). A site's number counts its element's sites in the structure's order.", "Our tests had no ²H, and no ¹⁴N in a molecule. Where water or a CH₃, NH₃ or NH₄ group turns, a measured coupling is an average, and can be far smaller.", "The remaining notes are on the crystal's structure and ground state.", "In a crystal of molecules, the gap in r²SCAN+rVV10 was typically 35 to 45% narrower than by G₀W₀ in our tests."], "caution": "Some of these results are doubtful; see the notes after them.", "structure": {"cell": {"a": 6.18, "b": 8.061, "c": 11.102, "alpha": 78.62, "beta": 79.63, "gamma": 76.27}, "sites": [["C", "2i", 0.0003, 0.4729, 0.3248], ["C", "2i", 0.0274, 0.3676, 0.77], ["C", "2i", 0.1495, 0.7385, 0.8576], ["C", "2i", 0.161, 0.6971, 0.5042], ["C", "2i", 0.1856, 0.3429, 0.3431], ["C", "2i", 0.2182, 0.0918, 0.0976], ["C", "2i", 0.215, 0.8665, 0.7633], ["C", "2i", 0.3031, 0.5838, 0.8865], ["C", "2i", 0.4119, 0.3174, 0.2746], ["C", "2i", 0.4314, 0.8372, 0.6987], ["C", "2i", 0.4828, 0.444, 0.1789], ["H", "2i", -0.0263, 0.3975, 0.8637], ["H", "2i", 0.0719, 0.7205, 0.2448], ["H", "2i", 0.0993, 0.9872, 0.7379], ["H", "2i", 0.1673, -0.0133, 0.0676], ["H", "2i", 0.2038, 0.3014, 0.7639], ["H", "2i", 0.2407, 0.056, 0.1954], ["H", "2i", 0.2501, 0.4843, 0.9591], ["H", "2i", 0.3366, 0.4655, 0.5912], ["H", "2i", 0.3757, 0.1153, 0.0426], ["H", "2i", 0.3716, 0.5671, 0.1556], ["H", "2i", 0.4785, 0.9392, 0.6262], ["O", "2i", 0.0586, 0.2499, 0.0753], ["N", "2i", 0.1847, 0.5534, 0.5901], ["S", "2i", 0.1132, 0.1893, 0.4704], ["S", "2i", 0.361, 0.7585, 0.3923]], "relaxed_in": "r²SCAN+rVV10", "starting_structure": "a measured one from the Crystallography Open Database"}, "values": {"sites": {"C1": {"Vzz_1e21_V_per_m2": -2.16, "asymmetry": 0.17}, "C2": {"Vzz_1e21_V_per_m2": 1.29, "asymmetry": 0.06}, "C3": {"Vzz_1e21_V_per_m2": -3.59, "asymmetry": 0.16}, "C4": {"Vzz_1e21_V_per_m2": -1.43, "asymmetry": 0.65}, "C5": {"Vzz_1e21_V_per_m2": 1.95, "asymmetry": 0.76}, "C6": {"Vzz_1e21_V_per_m2": 4.44, "asymmetry": 0.12}, "C7": {"Vzz_1e21_V_per_m2": 1.94, "asymmetry": 0.23}, "C8": {"Vzz_1e21_V_per_m2": 2.17, "asymmetry": 0.27}, "C9": {"Vzz_1e21_V_per_m2": 1.69, "asymmetry": 0.97}, "C10": {"Vzz_1e21_V_per_m2": 2.77, "asymmetry": 0.07}, "C11": {"Vzz_1e21_V_per_m2": 2.83, "asymmetry": 0.16}, "H1": {"Vzz_1e21_V_per_m2": 2.79, "asymmetry": 0.01, "isotope": "2H", "quadrupole_coupling_size_MHz": 0.193, "highest_NQR_line_MHz": 0.145}, "H2": {"Vzz_1e21_V_per_m2": 2.67, "asymmetry": 0.01, "isotope": "2H", "quadrupole_coupling_size_MHz": 0.185, "highest_NQR_line_MHz": 0.139}, "H3": {"Vzz_1e21_V_per_m2": 2.91, "asymmetry": 0.09, "isotope": "2H", "quadrupole_coupling_size_MHz": 0.201, "highest_NQR_line_MHz": 0.155}, "H4": {"Vzz_1e21_V_per_m2": 2.67, "asymmetry": 0.09, "isotope": "2H", "quadrupole_coupling_size_MHz": 0.184, "highest_NQR_line_MHz": 0.142}, "H5": {"Vzz_1e21_V_per_m2": 2.79, "asymmetry": 0.06, "isotope": "2H", "quadrupole_coupling_size_MHz": 0.193, "highest_NQR_line_MHz": 0.148}, "H6": {"Vzz_1e21_V_per_m2": 2.64, "asymmetry": 0.08, "isotope": "2H", "quadrupole_coupling_size_MHz": 0.183, "highest_NQR_line_MHz": 0.141}, "H7": {"Vzz_1e21_V_per_m2": 2.82, "asymmetry": 0.07, "isotope": "2H", "quadrupole_coupling_size_MHz": 0.195, "highest_NQR_line_MHz": 0.15}, "H8": {"Vzz_1e21_V_per_m2": 2.72, "asymmetry": 0.2, "isotope": "2H", "quadrupole_coupling_size_MHz": 0.188, "highest_NQR_line_MHz": 0.15}, "H9": {"Vzz_1e21_V_per_m2": 2.8, "asymmetry": 0.1, "isotope": "2H", "quadrupole_coupling_size_MHz": 0.193, "highest_NQR_line_MHz": 0.15}, "H10": {"Vzz_1e21_V_per_m2": 2.96, "asymmetry": 0.08, "isotope": "2H", "quadrupole_coupling_size_MHz": 0.205, "highest_NQR_line_MHz": 0.157}, "H11": {"Vzz_1e21_V_per_m2": 2.8, "asymmetry": 0.1, "isotope": "2H", "quadrupole_coupling_size_MHz": 0.194, "highest_NQR_line_MHz": 0.15}, "O": {"Vzz_1e21_V_per_m2": 17.3, "asymmetry": 0.71, "isotope": "17O", "quadrupole_coupling_size_MHz": 10.7, "highest_NQR_line_MHz": 2.98}, "N": {"Vzz_1e21_V_per_m2": -4.63, "asymmetry": 0.54, "Vzz_axis": "at 90° to the line to its nearest atom, an H", "isotope": "14N", "quadrupole_coupling_size_MHz": 2.29, "highest_NQR_line_MHz": 2.03}, "S1": {"Vzz_1e21_V_per_m2": 17.6, "asymmetry": 0.66, "isotope": "33S", "quadrupole_coupling_size_MHz": 29.5, "highest_NQR_line_MHz": 15.8}, "S2": {"Vzz_1e21_V_per_m2": 20.9, "asymmetry": 0.46, "isotope": "33S", "quadrupole_coupling_size_MHz": 35.1, "highest_NQR_line_MHz": 18.2}}}, "ground_state": {"method": "r²SCAN+rVV10", "program": "dft", "energy_above_hull_meV_per_atom": 180, "magnetic_order": "none"}, "notes_on_the_results": {"notes": ["By Löwdin's projections, N's p orbital along the axis of Vzz holds 1.48 electrons, and the two across it 1.24 each on average. These counts move charge from anions to cations, so they compare only between sites with like neighbours, and to about 0.03 electron. In our tests such counts followed large changes of a gradient, but not always those of about 10%.", "Where the asymmetry is near 1, Vzz's sign and axis say little.", "The remaining notes are on the crystal's structure and ground state.", "Its volume ends 7% smaller than in the measured structure from which it began. The calculation leaves out thermal and zero-point expansion."]}, "run_times": {"this_property": ["r²SCAN+rVV10 single point with electric field gradients (52 atoms, 90 k-points): 25 s on 16 vCPUs (AMD EPYC).", "r²SCAN+rVV10 single point (52 atoms, 90 k-points): 36 s on 16 vCPUs (AMD EPYC).", "Together these used 16 vCPU-minutes."]}}